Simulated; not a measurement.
{"formula": "CaAl4S7", "space_group": "Pmn2_1", "property": "point defect", "of": {"defect": "S vacancy", "site": ["S", "4b", 0.1191, 0.3064, 0.3114]}, "method": {"name": "r²SCAN supercell at one k-point, searched from several starting structures in PBEsol, corrected for its size, and set against HSE06's band edges", "program": "VASP 6.6.1, with our DFT code for the band edges and the permittivity, and pydefect 0.10.1 for the correction", "known_error": "Seven anion vacancies' levels were 0.6 eV from measured ones on average; formation energies were 0.5 eV off for Schottky and Frenkel pairs, nearly all in halides, and a like calculation of neutral oxygen vacancies was 0.8 eV off."}, "notes": ["The remaining notes are on the crystal's structure and ground state.", "The gap in r²SCAN is typically 20 to 30% too narrow, by our tests."], "caution": "Some of these results are doubtful; see the notes after them.", "values": {"host_band_gap_eV": 4.52, "stable_charges": [2, 0, -1, -2], "further_charges_may_be_stable": true, "transition_levels": [{"charges": "+2/0", "above_valence_band_eV": 1.66, "below_conduction_band_eV": 2.86}, {"charges": "0/-1", "above_valence_band_eV": 3.98, "below_conduction_band_eV": 0.54}, {"charges": "-1/-2", "above_valence_band_eV": 4.04, "below_conduction_band_eV": 0.48}], "formation_energy_with_fermi_level_at_valence_band_top_eV": {"+2": -2.16, "+1": -0.15, "0": 1.16, "-1": 5.14, "-2": 9.18}, "formation_energy_with_fermi_level_in_mid_gap_eV": 1.16, "growth_for_these_energies": {"favours_the_defect": "most", "chemical_potentials_from_elements_at_0_K_eV": {"S": -2.07}, "in_equilibrium_with": ["the phases into which the crystal would decompose, in its place", "elemental Al", "solid Al₂S₃ from the Materials Project"]}, "opposite_growth": {"chemical_potentials_from_elements_at_0_K_eV": {"S": 0.0}, "in_equilibrium_with": ["the phases into which the crystal would decompose, in its place", "elemental S"], "adds_to_formation_energy_eV": 2.07}, "unpaired_electrons": {"+2": 0, "0": 0, "-1": 1, "-2": 0}, "capture_of_a_carrier": {"charge_before": 2, "captures": "electron", "zero_phonon_line_eV": 2.51, "relaxation_energy_eV": 1.86, "mean_phonon_energy_meV": null, "huang_rhys_factor": null, "classical_barrier_to_nonradiative_capture_eV": null, "emission_peak_if_radiative_eV": null, "emission_width_at_300_K_eV": null}}, "structure": {"cell": {"a": 15.119, "b": 6.263, "c": 6.065}, "sites": [["Ca", "2a", 0, 0.0793, 0], ["Al", "4b", 0.1203, 0.6522, 0.2228], ["Al", "4b", 0.2493, 0.8352, 0.7341], ["S", "2a", 0, 0.812, 0.3603], ["S", "4b", 0.1184, 0.7286, 0.8612], ["S", "4b", 0.1191, 0.3064, 0.3114], ["S", "4b", 0.2448, 0.8176, 0.3543]], "relaxed_in": "r²SCAN", "starting_structure": "a guess, made by putting other elements into another crystal's structure, and relaxing or resizing it with learned potentials"}, "ground_state": {"method": "r²SCAN", "program": "our DFT code", "energy_above_hull_meV_per_atom": 53, "magnetic_order": "none"}, "notes_on_the_results": {"notes": ["Charges from +2 to −2 were calculated, in a supercell of 96 atoms whose images lie 12.5 Å apart. There, at one mean-value k-point, away from Γ, VASP relaxed 17 defect structures with PBEsol, and then, with r²SCAN, the best at each charge that the defect held. A relaxation stops, often at its first step in the second functional, once it is predicted to gain under 4 meV more in the first or 8 meV in the second, and that gain is counted. One that runs out of steps may have up to 50 meV left. The size correction (after Kumagai and Oba) uses a static permittivity of 6.9 to 8.2 by axis. Of three sites it is on the one that is lowest at a charge of +2, by 0.33 and 0.72 eV in PBEsol. Its other charges were started only there, and on another site its levels may differ. Of the four sites that S has, only three were calculated.", "Aligned by the mean electrostatic potential, HSE06's valence-band top lies 0.45 eV below r²SCAN's, and its conduction-band bottom 0.16 eV above r²SCAN's, whose gap is 3.92 eV with the supercell's settings. Unless it is said below, a deep level stays put while those edges move, so its depth changes by that edge's shift.", "The level (+2/0) takes more than one electron at once (negative U), and there the charge +1 lies 0.35 eV higher.", "At a charge of +2, one Al atom nearby moves 1.7 Å away from the site, and then has 4 S at 2.19 to 2.53 Å, while one other Al atom moves 1.5 Å away from the site. At a charge of 0, its 2 nearest Al (at first 2.23 Å away) move about 0.3 Å inwards. At a charge of −1, with one unpaired electron and 52% of the atoms' spin on one Al and one Ca, one Al atom nearby moves 1.1 Å towards the site, and then has 2 S at 2.31 Å and 1 Al at 2.62 Å. At a charge of −2, one Al atom nearby moves 1.4 Å, and then has 2 S at 2.38 Å and 1 Al at 2.65 Å.", "These energies put the crystal 53 meV per atom above its competing phases of other formulas, so it is taken as level with them, which narrows the chemical potentials' range or fixes them.", "At a charge of +2 the defect can capture an electron from the conduction-band bottom, which frees 2.51 eV. The atoms then rearrange, by 19.3 amu^½ Å in mass-weighted distance, and give 1.86 eV to phonons, so the emission peaks at 0.65 eV. Of that relaxation, 0.07 eV is the correction for the cell's size, mostly for the ions' polarisation beyond it. The motion and its forces are only those within the cell. An atom moves by 1.5 Å or more, so that distance is too long if a like site lies nearer. By the forces that set off that motion, the phonons' mean energy is 15 meV, and so the Huang–Rhys factor is 122. That makes the band 0.40 eV wide at half its height in the cold, and 0.74 eV at 300 K. The two states' parabolas cross 0.06 eV up, which is the classical barrier to capture without light. Any error in HSE06's gap passes into these energies. This capture is at the level (+2/+1), 2.01 eV above the valence-band top and 2.51 eV below the conduction-band bottom. That isn't among the levels above, since the state at a charge of +1 misses being stable by 0.35 eV where it comes nearest. In that state, with one unpaired electron and 70% of the atoms' spin on two Al and three S, one Ca atom nearby moves 1.0 Å away from the site, and then has 5 S at 2.73 to 3.33 Å. One pair of parabolas doesn't describe so long a move, so the phonons' energy, the Huang–Rhys factor and the barrier can't be trusted. By these energies so much of what the capture frees goes to phonons that it would hardly give light, so its peak and width are only for information. In our tests in GaN, this method's emission peaks were 0.15 to 0.9 eV too low.", "With the Fermi level at the conduction-band bottom, Al on S's site and a distant vacancy of Al together cost 1.0 eV less, so there this vacancy may turn into such a pair.", "With the Fermi level less than 1.08 eV above the valence-band top its energy is below zero, so it would form until it had pushed the Fermi level back. No growth is in equilibrium with so unstable a crystal. Its own atoms' chemical potentials are on average 0.05 eV higher than those that are used, and one element's may be many times that, which would shift the formation energies, but not the levels.", "The charge −1 is stable by only 0.03 eV, which is within this method's error, so it may not be stable at all. Only the nearest neighbours are listed, so longer bonds may be left out. HSE06 often makes so wide a gap too narrow, by a few tenths of an eV or, in the widest, by over 2 eV, so levels may lie further from one edge or both than is given, and one just inside the true gap may be missed. The edges' error also passes into the formation energies of charged states, and of those with a shallow or localised carrier."]}, "run_times": {"this_property": ["Our DFT code, r²SCAN single point (24 atoms, 18 k-points): 22 s on 4 vCPUs (AMD EPYC).", "Our DFT code, HSE06 single point with band energies (24 atoms, 12 k-points, bands at 5 k-points): 2.7 min on 16 vCPUs (AMD EPYC).", "Our DFT code, r²SCAN single point with band energies (24 atoms, 36 k-points, bands at 4 k-points): 35 s on 4 vCPUs (AMD EPYC).", "Our DFT code, r²SCAN DFPT Γ-point phonons, permittivity and Born charges with their ground state (24 atoms, 18 k-points, further k-points of its own for the field's response): 76 s on 16 vCPUs (AMD EPYC).", "pydefect, finite-size charge corrections, 18 runs: 2 to 4 s each on 4 vCPUs, summing to 40 s.", "Its runs, timed or not, include those on the perfect crystal, and any on an element, but not those behind its hull of competing phases."]}}